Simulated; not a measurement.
{"formula": "Fe4Ge", "space_group": "I4/m", "property": "magnetic ground state among collinear orders", "method": {"name": "r²SCAN", "program": "dft", "known_error": "On metals of V to Ni other than oxides and halides in our tests, it told rightly whether a magnet has a net moment or is an antiferromagnet in 82 of 96, made strong magnets' net moments 14% too large on average, and gave moments to 13 of 22 that have no magnetic order. Its competing phases and elements may have used one too. Put on one zero, their energies agreed within 0.13 meV per atom in nine of ten, but about one magnetic run in fifty ended in another state."}, "notes": ["The moments are spins alone, and a site's is that within a sphere whose radius is about 0.4 of its atom's shortest bond.", "Moments that are too large can reverse the polarisation's sign, as they do in iron.", "r²SCAN puts the magnetic metals Cr, Fe and Co too low in energy beside many of their compounds, so one that has been made can seem unstable, most of all where that element is among its competing phases.", "In our tests r²SCAN made most magnetic metals' net moments too large, a few by over half. A weak moment can be several times too large, and even a large one may not be real."], "caution": "Some of these results are doubtful; see the notes after them.", "values": {"magnetic_order": "ferromagnetic", "kind_of_order_is_decided_in_this_method": true, "net_moment_μB_per_formula_unit": 10.29, "magnetisation_T": 1.97, "site_moments_μB": {"Fe": 2.7, "Ge": -0.1}, "spin_polarisation_at_fermi_level_percent": -34, "list_of_orders": [{"order": "parallel spins", "energy_meV_per_magnetic_atom": 0}, {"order": "spins opposed in 1/6 of the Fe–Fe pairs at 2.49 Å and none at 2.79 Å", "energy_meV_per_magnetic_atom": 90}, {"order": "spins opposed in 1/4 of the Fe–Fe pairs at 2.49 Å and half at 2.79 Å", "energy_meV_per_magnetic_atom": 132}, {"order": "spins opposed in 1/3 of the Fe–Fe pairs at 2.49 Å and none at 2.79 Å", "energy_meV_per_magnetic_atom": 166}, {"order": "spins opposed in all of the Fe–Fe pairs at 2.49 Å and none at 2.79 Å", "energy_meV_per_magnetic_atom": 631}]}, "structure": {"cell": {"a": 6.333, "c": 3.029}, "sites": [["Fe", "8h", 0.1934, 0.3941, 0], ["Ge", "2a", 0, 0, 0]], "relaxed_in": "r²SCAN", "starting_structure": "a calculated one from the Alexandria database"}, "ground_state": {"method": "r²SCAN", "program": "dft", "energy_above_hull_meV_per_atom": 36}, "notes_on_the_results": {"notes": ["By their coarse meshes of k-points, the list's energies can be several meV off.", "The polarisation is averaged over about 0.1 eV, and is negative since it favours the minority spin.", "Another structure of this formula, one built by analogy with a form of Pd₄Ge, in space group P-1, lies 31 meV per atom below the crystal.", "This is the lowest state found from 12 collinear starts. The list's distances and energies, per Fe, are from rougher runs with fewer k-points, on the structure relaxed from parallel spins. With the two compared states relaxed and with the full k-points, the best other state lies 73 meV per Fe higher. The list leaves out further states, from +169 up."]}}